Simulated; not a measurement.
{"formula": "Y2TeO6", "space_group": "P321", "property": "phonon spectrum", "method": {"name": "harmonic phonons by finite displacements in r²SCAN", "program": "Our DFT code for the forces and phonopy 4.13 for the interpolation, with our own scripts for the force constants and sums", "known_error": "In our tests of r²SCAN, 11 of 136 crystals with a measured structure had an imaginary mode, and in 7 crystals whose lowest mode was at 20i to 73i cm⁻¹, VASP's lay within 9 cm⁻¹ of it."}, "notes": ["The LO–TO splitting is from Born charges and ε∞ found by perturbation theory in our DFT code with r²SCAN.", "The zone's boundary is listed only where a wave doubles the cell.", "A negative frequency is an imaginary one.", "The values leave out spin–orbit coupling.", "The remaining notes are on the crystal's structure and ground state.", "The gap in r²SCAN is typically 20 to 30% too narrow, by our tests."], "caution": "Some of these results are doubtful; see the notes after them.", "structure": {"cell": {"a": 9.063, "c": 5.189}, "sites": [["Y", "3e", 0.3822, 0, 0], ["Y", "3f", 0.719, 0, 0.5], ["Te", "1a", 0, 0, 0], ["Te", "2d", "1/3", "2/3", 0.5034], ["O", "6g", 0.0767, 0.1991, 0.2109], ["O", "6g", 0.1336, 0.5892, 0.2909], ["O", "6g", 0.2269, 0.4651, 0.7172]], "relaxed_in": "r²SCAN", "starting_structure": "a calculated one from the Alexandria database"}, "values": {"has_imaginary_modes": true, "most_imaginary_frequency_cm-1": -29, "most_imaginary_at": "K", "highest_frequency_cm-1": 767, "optical_frequencies_at_gamma_cm-1": [75, 75, 76, 98, 105, 105, 112, 115, 124, 130, 130, 162, 162, 162, 172, 172, 184, 184, 189, 189, 200, 200, 218, 224, 239, 239, 258, 258, 265, 270, 270, 292, 294, 307, 307, 308, 317, 317, 330, 344, 351, 351, 413, 414, 414, 428, 428, 430, 430, 444, 444, 469, 469, 491, 510, 520, 520, 538, 538, 569, 572, 572, 601, 601, 612, 619, 634, 634, 639, 650, 650, 690, 690, 716, 718, 718, 722, 761], "frequencies_at_zone_boundary_cm-1": {"M": [33, 43, 67, 68, 69, 85, 96, 106, 112, 122, 125, 130, 137, 149, 156, 157, 158, 165, 168, 177, 179, 186, 196, 196, 205, 207, 222, 233, 250, 259, 265, 268, 269, 277, 285, 301, 305, 312, 315, 317, 318, 329, 338, 348, 359, 416, 418, 422, 423, 430, 433, 442, 444, 455, 470, 496, 498, 515, 522, 524, 536, 546, 572, 586, 599, 600, 612, 617, 617, 629, 636, 637, 642, 674, 688, 712, 716, 717, 730, 744, 762], "L": [56, 67, 83, 85, 102, 106, 112, 112, 123, 123, 130, 131, 136, 143, 145, 148, 158, 166, 170, 174, 188, 196, 198, 198, 211, 215, 224, 230, 233, 239, 245, 252, 253, 256, 287, 290, 299, 299, 320, 330, 331, 334, 339, 355, 369, 412, 414, 416, 423, 431, 434, 457, 461, 463, 475, 483, 486, 510, 513, 520, 522, 531, 546, 578, 587, 601, 612, 623, 626, 630, 632, 634, 682, 685, 690, 698, 711, 718, 726, 730, 762], "A": [72, 72, 84, 93, 93, 103, 103, 110, 128, 131, 131, 135, 138, 138, 143, 149, 162, 162, 165, 165, 184, 196, 196, 204, 204, 208, 225, 228, 228, 243, 243, 245, 262, 262, 278, 292, 308, 309, 320, 320, 334, 334, 341, 361, 361, 408, 408, 420, 420, 438, 438, 452, 458, 473, 475, 475, 498, 508, 508, 527, 531, 534, 534, 583, 583, 603, 603, 618, 626, 626, 640, 640, 682, 682, 688, 689, 720, 720, 726, 732, 767]}, "dispersion_cm-1": {"(ζ, 0, 0)": {"ζ = 0": [0, 0, 0, 75, 76, 76, 98, 105, 110, 112, 115, 124, 130, 130, 162, 162, 166, 172, 175, 184, 187, 189, 190, 200, 208, 218, 224, 239, 245, 258, 260, 265, 270, 289, 292, 294, 307, 307, 308, 317, 320, 330, 344, 351, 355, 413, 414, 424, 428, 428, 430, 442, 444, 454, 469, 491, 500, 510, 520, 532, 538, 563, 569, 572, 593, 601, 602, 612, 619, 634, 639, 643, 650, 684, 690, 700, 716, 718, 722, 749, 761], "ζ = 1/4*": [28, 35, 47, 65, 73, 85, 95, 107, 109, 116, 122, 126, 132, 135, 155, 163, 167, 170, 174, 179, 185, 187, 192, 200, 206, 214, 220, 238, 246, 259, 263, 269, 271, 275, 289, 301, 303, 309, 314, 316, 320, 330, 340, 349, 357, 414, 416, 424, 426, 429, 431, 442, 444, 455, 469, 493, 498, 513, 519, 531, 537, 550, 572, 583, 594, 602, 605, 613, 619, 632, 640, 640, 645, 678, 688, 707, 716, 718, 726, 746, 762], "ζ = 1/2": [33, 43, 67, 68, 69, 85, 96, 106, 112, 122, 125, 130, 137, 149, 156, 157, 158, 165, 168, 177, 179, 186, 196, 196, 205, 207, 222, 233, 250, 259, 265, 268, 269, 277, 285, 301, 305, 312, 315, 317, 318, 329, 338, 348, 359, 416, 418, 422, 423, 430, 433, 442, 444, 455, 470, 496, 498, 515, 522, 524, 536, 546, 572, 586, 599, 600, 612, 617, 617, 629, 636, 637, 642, 674, 688, 712, 716, 717, 730, 744, 762]}, "(ζ, ζ, 0)": {"ζ = 0": [0, 0, 0, 75, 76, 76, 98, 105, 110, 112, 115, 124, 130, 130, 162, 162, 166, 172, 175, 184, 187, 189, 190, 200, 208, 218, 224, 239, 245, 258, 260, 265, 270, 289, 292, 294, 307, 307, 308, 317, 320, 330, 344, 351, 355, 413, 414, 424, 428, 428, 430, 442, 444, 454, 469, 491, 500, 510, 520, 532, 538, 563, 569, 572, 593, 601, 602, 612, 619, 634, 639, 643, 650, 684, 690, 700, 716, 718, 722, 749, 761], "ζ = 1/3": [-29, 64, 64, 72, 79, 79, 103, 103, 116, 120, 127, 127, 143, 149, 149, 162, 162, 163, 175, 175, 176, 184, 184, 195, 209, 209, 219, 246, 247, 247, 262, 273, 273, 282, 282, 305, 305, 309, 311, 317, 317, 329, 343, 343, 361, 416, 420, 420, 427, 431, 431, 443, 443, 455, 471, 497, 497, 517, 522, 522, 541, 541, 571, 584, 602, 602, 616, 616, 616, 631, 631, 635, 642, 681, 681, 710, 716, 716, 738, 738, 762], "ζ = 1/2": [33, 43, 67, 68, 69, 85, 96, 106, 112, 122, 125, 130, 137, 149, 156, 157, 158, 165, 168, 177, 179, 186, 196, 196, 205, 207, 222, 233, 250, 259, 265, 268, 269, 277, 285, 301, 305, 312, 315, 317, 318, 329, 338, 348, 359, 416, 418, 422, 423, 430, 433, 442, 444, 455, 470, 496, 498, 515, 522, 524, 536, 546, 572, 586, 599, 600, 612, 617, 617, 629, 636, 637, 642, 674, 688, 712, 716, 717, 730, 744, 762]}, "(0, 0, ζ)": {"ζ = 0": [0, 0, 0, 75, 75, 78, 98, 105, 105, 113, 124, 124, 130, 130, 162, 162, 172, 172, 180, 184, 184, 189, 189, 200, 200, 218, 233, 239, 239, 258, 258, 265, 270, 270, 294, 297, 307, 307, 308, 317, 317, 335, 344, 351, 351, 414, 414, 428, 428, 430, 430, 444, 444, 469, 469, 478, 510, 513, 520, 520, 538, 538, 569, 572, 572, 601, 601, 619, 628, 634, 634, 650, 650, 690, 690, 710, 716, 718, 718, 759, 761], "ζ = 1/4*": [49, 54, 77, 82, 91, 92, 95, 104, 120, 125, 127, 128, 130, 137, 137, 159, 164, 166, 177, 180, 182, 190, 196, 197, 212, 213, 221, 227, 232, 250, 258, 263, 265, 272, 275, 293, 305, 314, 317, 319, 324, 330, 345, 346, 366, 409, 411, 427, 429, 433, 440, 443, 444, 470, 474, 477, 504, 511, 517, 518, 532, 539, 552, 573, 579, 593, 609, 618, 628, 635, 637, 655, 666, 667, 698, 702, 704, 719, 729, 746, 766], "ζ = 1/2": [72, 72, 84, 93, 93, 103, 103, 110, 128, 131, 131, 135, 138, 138, 143, 149, 162, 162, 165, 165, 184, 196, 196, 204, 204, 208, 225, 228, 228, 243, 243, 245, 262, 262, 278, 292, 308, 309, 320, 320, 334, 334, 341, 361, 361, 408, 408, 420, 420, 438, 438, 452, 458, 473, 475, 475, 498, 508, 508, 527, 531, 534, 534, 583, 583, 603, 603, 618, 626, 626, 640, 640, 682, 682, 688, 689, 720, 720, 726, 732, 767]}}, "density_of_states": {"bin_width_cm-1": 40, "percent_of_modes": [0, 4, 7, 9, 9, 6, 7, 7, 5, 1, 7, 5, 5, 5, 4, 7, 3, 5, 3, 1], "percent_imaginary": 0.1}, "mean_frequency_cm-1": null, "zero_point_energy_meV_per_atom": null, "vibrational_entropy_J_per_K_mol_atoms": null, "isochoric_heat_capacity_J_per_K_mol_atoms": null}, "ground_state": {"method": "r²SCAN", "program": "our DFT code", "energy_above_hull_meV_per_atom": 12, "magnetic_order": "none"}, "notes_on_the_results": {"notes": ["The force constants are from frozen waves at 4 distinct wavevectors, on a superlattice that is at least 10 Å across. One more wave was calculated, where the interpolation was imaginary.", "There are imaginary modes at 1 of the 5 wavevectors that were calculated. The lowest calculated mode is 29i cm⁻¹ at K. It has 42% of its kinetic energy on O, 33% on Y and 25% on Te. O moves furthest. So the crystal would distort at 0 K, unless zero-point motion prevents it. Heat can make such a structure stable, which harmonic phonons can't show.", "The optical frequencies at Γ are without the shift of the longitudinal modes, which takes none above the highest.", "The sums over the modes don't count as values, since they need every mode to be real. With every imaginary mode taken as a real one of the same size, the sums over the zone give a mean frequency of 365 cm⁻¹, a zero-point energy of 67.9 meV per atom, and at 298 K an entropy of 19.5 and a heat capacity of 18.8 J/(K·mol of atoms). The lowest gap in the spectrum runs from 370 to 406 cm⁻¹.", "The dispersion's lines are in the reciprocal axes of the conventional cell, and run from Γ up to the wave that doubles the primitive cell. A point with * is interpolated, which is least sure for the lowest branches, and can make a real mode imaginary. At ζ = 0 the longitudinal modes have their shift for that direction. A mode with * that lies below the lowest calculated one may be the interpolation's own error. Here the interpolation may well make the lowest modes too soft.", "The remaining notes are on the crystal's structure and ground state.", "The crystal lies 12 meV per atom above another structure of this formula, a measured one (COD 2213598) in space group P2_12_12_1."]}, "run_times": {"this_property": ["Our DFT code, r²SCAN single point, 2 runs (27 atoms): 30 s (72 k-points) and 30 s (60 k-points) on 4 vCPUs (AMD EPYC).", "Our DFT code, r²SCAN single point, 157 runs: from 15 s (27 atoms, 72 k-points) to 59 s (81 atoms, 20 k-points) on 16 vCPUs, summing to 88 min.", "Our DFT code, r²SCAN DFPT permittivity and Born charges with their ground state (27 atoms, 36 k-points, further k-points of its own for the field's response): 18 s on 16 vCPUs (AMD EPYC).", "phonopy, phonon spectrum and thermal properties from given force constants (27 atoms): 9 s on 4 vCPUs (AMD EPYC).", "phonopy, phonon density of states from given force constants (27 atoms): 4 s on 4 vCPUs (AMD EPYC).", "phonopy, phonon dispersion from given force constants (27 atoms): 2 s on 4 vCPUs (AMD EPYC).", "Together these used 24 vCPU-hours."]}}